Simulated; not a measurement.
{"formula": "Ti5Mo", "space_group": "P-1", "property": "relaxed structure and formation energy", "method": {"name": "r²SCAN", "program": "dft", "known_error": "On alloys and other crystals with few anions or none in our tests, it missed measured formation enthalpies by 0.05 eV per atom and volumes by 1.5% on average. Its competing phases and elements may have used one too. Put on one zero, their energies agreed within 0.13 meV per atom in nine of ten, but about one magnetic run in fifty ended in another state."}, "notes": ["A learned potential took the relaxation's first steps, and DFT finished it. No distortion of lower symmetry was looked for, except any that an order of spins or orbitals brings, so the crystal may be unstable against one.", "The hull is built from a list of measured and predicted phases of these elements, in the same method. Most of those were relaxed by a learned potential and then loosely by DFT, which in a few left the potential's cell as it was.", "In our tests the cohesive energies of 22 transition metals missed by 0.4 eV per atom on average, and a compound carries its elements' errors in proportion.", "The states at the Fermi level are averaged over about 0.1 eV.", "A label such as Ti1 counts that element's sites, in the structure's order.", "The formation energy is relative to ω-Ti (lower in r²SCAN than its usual form) and bcc Mo.", "Our list of phases has no other structure of this formula, so none was compared."], "values": {"formation_energy_eV_per_atom": -0.011, "energy_above_hull_meV_per_atom": 33, "cohesive_energy_eV_per_atom": 4.85, "band_gap_eV": 0.0, "states_at_fermi_level_per_eV_per_atom": 1.1, "unenhanced_sommerfeld_coefficient_mJ_per_K2_per_mol_of_atoms": 2.59, "density_g_per_cm3": 5.52, "volume_Å3_per_atom": 16.81, "magnetic_order": "none", "dimensions_of_bonding": 3, "is_polar": false, "nearest_neighbours_Å": {"Ti–Mo": 2.6}, "neighbours": {"Ti1": "4 Mo (2 at 2.74 and 2 at 3.37 Å) and 10 Ti at 2.87 to 3.02 Å", "Ti2": "2 Mo at 2.64 and 3.29 Å and 11 Ti at 2.76 to 3.16 Å", "Ti3": "2 Mo at 2.60 and 3.26 Å and 10 Ti at 2.72 to 3.03 Å [distorted anticuboctahedron]", "Mo": "12 Ti (6 at 2.60 to 2.74 and 6 at 3.26 to 3.37 Å) and 2 Mo at 2.87 Å"}, "lowest_mixture_of_other_formulas": [{"formula": "Ti2Mo", "space_group": "C2/m", "share_of_atoms": 0.5, "formation_energy_eV_per_atom": -0.087, "structure_is_by_analogy": true}, {"formula": "Ti", "share_of_atoms": 0.5}], "energy_above_that_mixture_meV_per_atom": 33}, "structure": {"cell": {"a": 2.871, "b": 5.424, "c": 6.93, "alpha": 77.25, "beta": 78.62, "gamma": 75.79}, "sites": [["Ti", "1a", 0, 0, 0], ["Ti", "2i", 0.2229, 0.1866, 0.3295], ["Ti", "2i", 0.4641, 0.3356, 0.6791], ["Mo", "1e", 0.5, 0.5, 0]], "relaxed_in": "r²SCAN", "before_relaxation": {"source": "a calculated one from the Alexandria database", "space_group": "P-1", "cell": {"a": 2.865, "b": 5.431, "c": 6.938, "alpha": 77.18, "beta": 78.78, "gamma": 75.97}, "sites": [["Ti", "1a", 0, 0, 0], ["Ti", "2i", 0.2197, 0.1855, 0.3305], ["Ti", "2i", 0.4607, 0.3342, 0.678], ["Mo", "1e", 0.5, 0.5, 0]]}}, "notes_on_the_results": {"notes": ["The relaxed crystal is itself among the listed phases, one from Alexandria.", "No lower state came from starting with parallel or opposed spins."]}, "run_times": {"relaxation_and_ground_state": ["The learned potential PET-MAD, first guess at the structure, which DFT may not use (6 atoms): 13 s on 4 vCPUs (AMD EPYC).", "r²SCAN single point, 3 runs (6 atoms): from 13 s (336 k-points, light settings) to 17 s (96 k-points, spin-polarised) on 4 vCPUs (AMD EPYC), summing to 44 s.", "r²SCAN single point, 15 runs: from 7 s (6 atoms, 336 k-points, spin-polarised, light settings) to 28 s (12 atoms, 168 k-points, spin-polarised, light settings) on 16 vCPUs, summing to 3.2 min.", "r²SCAN relaxation (6 atoms, 420 k-points, 7 steps): 16 s on 16 vCPUs (Intel Xeon).", "r²SCAN single point with band energies (6 atoms, 462 k-points, bands at 1,114 k-points): 18 s on 16 vCPUs (AMD EPYC).", "Together these used 64 vCPU-minutes."]}}